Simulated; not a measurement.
{"formula": "Fe3NiB2", "space_group": "Fmm2", "property": "electric field gradients and quadrupole couplings", "method": {"name": "r²SCAN", "program": "our DFT code", "known_error": "In our tests on 74 crystals, none a known magnet or with a U, 83 quadrupole couplings lay typically 10% from the measured ones, but small ones can be far off, and in four salts with nearly degenerate d orbitals Fe's Mössbauer splittings were mostly 1.6 to 3 times too large."}, "notes": ["The gradients are for atoms at rest. Vzz is the tensor's principal value of largest size. A coupling is the size of eQVzz/h, for the isotope's tabulated quadrupole moment Q (Stone, IAEA, INDC(NDS)-0833, 2021). A site's number counts its element's sites in the structure's order.", "The gradient at Ni is less sure than the known error says. In our repeats of gradients over 0.3 × 10²¹ V/m² that passed our other checks, our DFT code's and VASP's sizes differed by over a quarter at 17 of 48 sites of Ni and 12 of 44 of Ir, against 4% of all others.", "The gradients are those of the magnetic state, whose order, uneven filling of the orbitals or slight distortion can give a site a gradient or an asymmetry that the structure's symmetry forbids. Where it makes a site's atoms differ, the largest is given. An NQR line leaves out the hyperfine field of that order, which would split it.", "The remaining notes are on the crystal's structure and ground state.", "r²SCAN puts the magnetic metals Cr, Fe and Co too low in energy beside many of their compounds, so one that has been made can seem unstable, most of all where that element is among its competing phases.", "r²SCAN can give a metal moments that are too large, or that the real one lacks, and can choose the wrong order."], "caution": "Some of these results are doubtful; see the notes after them.", "structure": {"cell": {"a": 4.2, "b": 7.152, "c": 7.188}, "sites": [["Fe", "4a", 0, 0, 0], ["Fe", "8c", 0, 0.165, 0.3367], ["Ni", "4a", 0, 0, 0.6656], ["B", "8b", 0.25, 0.25, 0.0872]], "relaxed_in": "r²SCAN", "starting_structure": "a calculated one from the Open Quantum Materials Database"}, "values": {"sites": {"Fe1": {"Vzz_1e21_V_per_m2": 2.1, "asymmetry": 0.39}, "Fe2": {"Vzz_1e21_V_per_m2": 3.15, "asymmetry": 0.02}, "Ni": {"Vzz_1e21_V_per_m2": 1.51, "asymmetry": 0.55, "isotope": "61Ni", "quadrupole_coupling_size_MHz": 5.9, "highest_NQR_line_MHz": 3.09}, "B": {"Vzz_1e21_V_per_m2": 0.82, "asymmetry": 0.33, "Vzz_axis": "towards a neighbouring B", "isotope": "11B", "quadrupole_coupling_size_MHz": 0.806, "highest_NQR_line_MHz": 0.41}}}, "ground_state": {"method": "r²SCAN", "program": "our DFT code", "energy_above_hull_meV_per_atom": 21, "magnetic_order": "ferromagnetic"}, "notes_on_the_results": {"notes": ["By Löwdin's projections, B's p orbital along the axis of Vzz holds 0.82 electrons, and the two across it 1.03 each on average. These counts move charge from anions to cations, so they compare only between sites with like neighbours, and to about 0.03 electron. In our tests such counts followed large changes of a gradient, but not always those of about 10%.", "At Fe1, Fe2 and Ni, a coarser mesh of k-points may change the gradient by up to a quarter, or by 0.04 × 10²¹ V/m² where it is small."]}, "run_times": {"this_property": ["Our DFT code, r²SCAN single point with electric field gradients, 2 runs (6 atoms, spin-polarised): 65 s (15×15×15 k-mesh) and 1.9 min (20×20×20 k-mesh) on 16 vCPUs (AMD EPYC).", "Our DFT code, r²SCAN single point (6 atoms, 12×12×12 k-mesh, spin-polarised): 2.4 min on 4 vCPUs (AMD EPYC).", "Together these used 58 vCPU-minutes."]}}